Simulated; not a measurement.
{"formula": "LiBiBr4", "space_group": "C2/m", "property": "spin–orbit splittings at the band edges", "method": {"name": "r²SCAN with spin–orbit coupling", "program": "dft", "known_error": "In our tests on 11 semiconductors with no atom heavier than tellurium, r²SCAN's split-off energies were typically 5% under the measured ones (in Carrier and Wei, arXiv:cond-mat/0403409), while its gaps are usually too narrow, and its spin splittings have had only one test against measurement (Sakano et al., arXiv:1205.3005)."}, "notes": ["The bands, and so the gap, were made self-consistent with spin–orbit coupling, with no atom moved.", "The crystal has an inversion, which with time reversal keeps every level twofold, so no band's spins are split.", "Coordinates of k are in the reciprocal axes of the conventional cell.", "The remaining notes are on the crystal's structure and ground state.", "Without spin–orbit coupling, the gap in r²SCAN+rVV10 of a compound of Pb, Bi or Po can be far wider than the real one, as it is in PbTe and Bi₂Te₃.", "With spin–orbit coupling a gap in r²SCAN+rVV10 is usually too narrow, so it needn't be nearer the real one than the gap without."], "values": {"r²SCAN_gap_without_the_coupling_eV": 2.62, "r²SCAN_gap_with_the_coupling_eV": 1.9, "valence_top_at": "zone-boundary point k = (0, 0, 0.5)", "conduction_bottom_at": "zone-boundary point k = (1, 0, 0)", "valence_spin_splitting_meV": 0, "valence_spin_splitting_coefficient_α_eV_Å": 0, "conduction_spin_splitting_meV": 0, "conduction_spin_splitting_coefficient_α_eV_Å": 0}, "structure": {"cell": {"a": 14.444, "b": 4.063, "c": 6.964, "beta": 118.73}, "sites": [["Li", "2a", 0, 0, 0], ["Bi", "2d", 0, 0.5, 0.5], ["Br", "4i", 0.1321, 0, 0.8047], ["Br", "4i", 0.3809, 0, 0.7241]], "relaxed_in": "r²SCAN+rVV10", "starting_structure": "a calculated one from the Alexandria database"}, "ground_state": {"method": "r²SCAN+rVV10", "program": "dft", "energy_above_hull_meV_per_atom": 17, "magnetic_order": "none"}, "notes_on_the_results": {"notes": ["Without the coupling, the conduction edge at the zone-boundary point k = (1, 0, 0) has three levels within 1.71 eV. With it, the second pair of levels there lies 1.79 eV higher than the first, and the third 2.67 eV higher. The closest fit to one threefold level has a split-off energy of 1.84 eV. That doesn't count as a value, since levels so far apart may be unrelated, and fit by chance.", "Without the coupling, the valence edge isn't a threefold level that lies clear of the other bands, so it gets no split-off energy."]}, "run_times": {"this_property": ["r²SCAN single point, 2 runs (6 atoms): 7 s (48 k-points) and 11 s (243 k-points) on 4 vCPUs (Intel Xeon).", "r²SCAN single point with band energies, 2 runs (6 atoms, 48 k-points): 13 s (bands at 26 k-points) and 18 s (bands at 106 k-points) on 4 vCPUs (Intel Xeon).", "r²SCAN+SOC single point with band energies (6 atoms, 48 k-points, with a search for the band edges over many further k-points): 14 s on 16 vCPUs (Intel Xeon).", "Together these used 7.0 vCPU-minutes."]}}